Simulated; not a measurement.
{"formula": "MnFeCo2", "space_group": "P4/mmm", "property": "magnetic moments under pressure", "method": {"name": "r²SCAN, from cells of slightly less and more volume with the shape and atoms relaxed, at 0 K", "program": "dft", "known_error": "In our tests of r²SCAN on three strongly magnetic metals, the net moment's fall with pressure was within 12% of the measured one in two of them, but three times too small in YFe₂, and in 29 crystals whose d ln m/d ln V was 1 or more, another meta-GGA found no magnetic order in half, and typically differed by a factor of two in the rest."}, "notes": ["The remaining notes are on the crystal's structure and ground state.", "r²SCAN puts the magnetic metals Cr, Fe and Co too low in energy beside many of their compounds, so one that has been made can seem unstable, most of all where that element is among its competing phases.", "r²SCAN can give a metal moments that are too large, or that the real one lacks, and can choose the wrong order."], "values": {"log_moment_slope_with_log_volume": 0.58, "hydrostatic_bulk_modulus_GPa": 187}, "structure": {"cell": {"a": 2.845, "c": 5.706}, "sites": [["Mn", "1a", 0, 0, 0], ["Fe", "1b", 0, 0, 0.5], ["Co", "2h", 0.5, 0.5, 0.2588]], "relaxed_in": "r²SCAN", "starting_structure": "a guess, made by putting other elements into another crystal's structure, and relaxing or resizing it with learned potentials"}, "ground_state": {"method": "r²SCAN", "program": "dft", "energy_above_hull_meV_per_atom": 19, "magnetic_order": "ferromagnetic"}, "notes_on_the_results": {"notes": ["With 2% less and more volume (steps of 0.02 in ln V), and the shape and atoms relaxed, in the same magnetic order, the pressure changes by +3.90 and −3.59 GPa, which is a bulk modulus of 187 GPa. Each 1% of volume changes a by 0.33% and c by 0.34%.", "The integral of the spin density's size, which is 2.59 μB per atom, changes by −1.21% when squeezed and by +1.10% when stretched, so d ln m/d ln V is 0.58. The net moment changes by −0.081 and +0.070 μB per formula unit."]}, "run_times": {"this_property": ["r²SCAN relaxation in a fixed cell, 5 runs (4 atoms, 4,536 k-points, spin-polarised): from 14 s (1 step) to 23 s (3 steps) on 16 vCPUs (AMD EPYC), summing to 88 s."]}}